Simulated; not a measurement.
{"formula": "TiNb6Mn2", "space_group": "C2/m", "property": "altermagnetism and spin splitting", "method": {"name": "r²SCAN", "program": "dft", "known_error": "Its classing of a given order agreed with a second analysis for all 137 antiferromagnets in our tests, so it is as sure as the calculated order and structure."}, "notes": ["The remaining notes are on the crystal's structure and ground state.", "r²SCAN can give a metal moments that are too large, or that the real one lacks, and can choose the wrong order."], "values": {"is_altermagnet": false, "largest_spin_moment_within_a_sphere_μB": 3.1}, "structure": {"cell": {"a": 10.092, "b": 3.307, "c": 9.611, "beta": 108.48}, "sites": [["Ti", "2a", 0, 0, 0], ["Nb", "4i", -0.0083, 0, 0.3264], ["Nb", "4i", 0.325, 0, 0.1088], ["Nb", "4i", 0.3318, 0, 0.4456], ["Mn", "4i", 0.3395, 0, 0.7786]], "relaxed_in": "r²SCAN", "starting_structure": "a calculated one from the Alexandria database"}, "ground_state": {"method": "r²SCAN", "program": "dft", "energy_above_hull_meV_per_atom": 79, "magnetic_order": "antiferromagnetic"}, "notes_on_the_results": {"notes": ["In the calculated order, spins are parallel out to 4.46 Å, and opposed in all of the Mn–Mn pairs at 5.31 Å and in none at 5.34 Å. The real crystal's pattern can be another.", "It isn't an altermagnet, since a translation takes one spin's atoms to the other's, which makes the two spins' bands the same at every k-point. None of the orders that were searched is one."]}}